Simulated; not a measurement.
{"material": "amorphous SiO₂/largely crystalline HfO₂ with an oxide layer of 50% Be and 50% Tm", "family": "dipole layers between amorphous silica and largely crystalline hafnia", "design": {"dopant": "Be", "codopant": "Tm", "share": 50}, "added_cations_1e14_per_cm2": {"Be": 3.63, "Tm": 3.63}, "method": "Learned potentials made this structure. NEP89 quenched the two films, and PET-MAD relaxed them, and then, with every mass set to 25 u, melted the middle of the stack at 5000 K, held it at 3200 K for 4.5 ps, cooled it to 1400 K in 9 ps and then to 100 K, and relaxed it. r²SCAN in our DFT code at 500 eV (PAW, Γ point, dipole correction) then relaxed it for up to 12 steps, towards 0.12 eV/Å. Atoms tagged 0 stayed where the potentials put them, and those tagged 2 moved as one body. The undoped stacks' and crystalline oxides' values were calculated beforehand in our DFT code, with the same PAW files. A threshold shift is the vacuum step of a blank, which is the same stack with a layer of HfO₂, less this stack's. The learned potential is poor for open 4f shells, so it melted Lu in place of Tm, and only the DFT relaxation tells the two apart. There Tm is trivalent, with its 4f electrons held in the core, so their levels are left out of the gap.", "check_against_measurements": "This method missed its check: for six elements, differences between mean shifts were 0.32 V off, where 0.25 was allowed and predicting no change gives 0.44. That supports a large change's direction, and not its size. The other quantities are unchecked. No measured shift was compared for Be. No measured shift was compared for Tm.", "limits": "There is no silicon channel, gate metal or fixed charge, and the layer was put at the interface by hand. The potentials have no explicit long-range electrostatics. PET-MAD's energies favour large dipoles more than r²SCAN's do, so it probably exaggerates differences between layers. The slab's free faces can set its gap. The melt's height is fixed by an assumed volume for each oxide, which the added thickness mostly repeats.", "note": "This is one small glass. Its step scatters from glass to glass by 0.6 to 1.2 V, depending on the layer, so only the mean of many is a prediction. A state's shares are as our DFT code divides it among the atoms, and another division would give other shares.", "caution": "Some of these results are doubtful; see the notes after them.", "zero_of_the_shifts": "The blank only adds HfO₂ to HfO₂, which should shift nothing, yet its vacuum step lies 0.26 ± 0.05 V from that of the stack with no layer, for an unknown cause. So the zero of these shifts is unsure by about that much, and those from the blank were mostly more negative than the measured ones. This layer's mean shift is negative from the blank and positive from the stack with no layer, so the calculation doesn't show which way it moves a threshold.", "threshold_shift_of_all_cells_V": {"mean": -0.06, "standard_error": 0.083, "cells": 127, "mean_from_the_stack_with_no_layer": 0.203}, "r2SCAN": {"vacuum_step_hafnia_less_silica_eV": -1.869, "slab_gap_eV": 4.011, "highest_filled_state_shares": {"O": 0.93, "Si": 0.03, "Hf": 0.01, "Be": 0.0, "Tm": 0.02}, "lowest_empty_state_shares": {"O": 0.41, "Si": 0.0, "Hf": 0.59, "Be": 0.0, "Tm": 0.0}, "threshold_shift_V": 0.167, "largest_force_left_eV_per_angstrom": 0.112, "dopants": {"Be": {"effective_coordination_number": 3.56, "oxygen_bond_angstrom": 1.616, "share_of_its_oxygens_on_Si": 0.36, "share_of_its_oxygens_on_Hf": 0.79}, "Tm": {"effective_coordination_number": 4.77, "oxygen_bond_angstrom": 2.175, "share_of_its_oxygens_on_Si": 0.57, "share_of_its_oxygens_on_Hf": 0.57}}, "Si_O_Si_bridges": 41, "oxygens_on_one_Si": 14, "O_O_bonds": 0}, "structure_from_the_learned_potentials": {"cell_angstrom": [10.5, 10.5, 28.0], "elements": "O O O O O Si Si Si Si O Si Si O O O O O O O O Si Si O O Si Si O O O O Si O O Si Si O O Si O O Si Si Si Si O Si O O O O O O Si Si O O O Si O O O O O Si O O O O O Si O O Hf O Hf Hf Hf Hf O O O O O O O O O O O Hf O O O O O O O O O O O O O O Hf Hf Hf O O O O O Hf Hf Hf O O O O O Hf Hf Hf Hf Hf Hf O Hf O Hf Hf O O O O O Hf Hf O O Hf O O O O Be Be O O Be O Be Tm Tm O Tm O Tm O O O O", "tags": "011010011110010011100101011000111100001111111011100001110000000000111001221111211121211221222121121212211212212121211212122122221122111121222112111111111111111111", "positions_angstrom": [[1.5, 6.109, 8.419], [10.426, 2.33, 11.116], [0.491, 10.218, 11.291], [9.453, 1.032, 5.092], [10.224, 6.025, 14.549], [4.208, 8.184, 6.097], [9.647, 2.476, 5.887], [5.018, 5.499, 10.251], [0.606, 8.592, 11.37], [4.266, 9.626, 10.758], [7.894, 4.985, 9.286], [3.072, 6.487, 8.285], [7.533, 4.379, 7.788], [7.942, 2.082, 12.252], [8.498, 3.562, 5.473], [2.8, 2.696, 7.411], [1.84, 1.313, 9.549], [9.535, 4.26, 12.616], [3.363, 10.443, 13.038], [9.347, 2.106, 7.45], [7.524, 4.675, 6.202], [9.106, 3.127, 11.626], [7.769, 8.031, 7.53], [4.559, 2.483, 12.395], [6.704, 9.218, 7.56], [0.034, 6.76, 8.777], [4.638, 5.63, 11.863], [3.265, 4.152, 5.327], [8.193, 6.123, 5.817], [9.105, 8.671, 5.29], [3.726, 6.356, 13.013], [7.195, 10.069, 13.147], [9.513, 0.618, 9.51], [9.043, 2.258, 15.71], [9.963, 10.041, 5.603], [0.976, 9.902, 5.084], [5.645, 8.907, 6.375], [2.952, 1.328, 8.276], [6.288, 0.795, 10.343], [2.168, 6.48, 13.232], [9.745, 7.559, 14.081], [3.51, 9.174, 12.095], [0.398, 0.999, 10.305], [7.53, 1.067, 13.524], [6.729, 4.571, 13.372], [2.338, 2.895, 5.854], [0.028, 1.791, 16.198], [3.901, 6.551, 9.681], [6.633, 5.857, 9.898], [3.351, 7.867, 7.45], [0.69, 3.065, 5.722], [9.98, 10.101, 7.225], [4.397, 5.188, 5.965], [5.226, 10.336, 9.688], [5.898, 9.085, 8.934], [4.928, 3.966, 9.842], [5.934, 4.643, 5.762], [2.359, 10.478, 5.699], [3.961, 5.355, 7.533], [3.424, 9.337, 5.277], [2.252, 0.192, 7.331], [2.692, 1.472, 5.104], [4.458, 0.77, 8.539], [8.807, 7.499, 6.424], [10.143, 7.243, 7.287], [4.354, 6.725, 5.35], [0.207, 7.879, 9.943], [9.334, 5.744, 9.25], [8.122, 3.702, 10.353], [9.003, 0.622, 8.007], [7.481, 0.161, 7.577], [10.198, 8.692, 15.142], [4.095, 5.042, 22.487], [5.245, 3.291, 22.912], [5.13, 3.651, 14.007], [5.659, 3.375, 17.677], [7.552, 5.37, 14.98], [5.63, 10.05, 17.619], [10.495, 3.301, 22.916], [1.606, 10.328, 19.334], [4.674, 5.323, 17.995], [1.631, 3.207, 19.259], [2.803, 3.299, 22.863], [8.976, 3.791, 15.17], [5.565, 5.043, 21.098], [9.732, 6.986, 18.599], [7.166, 8.575, 17.31], [5.564, 8.544, 21.096], [10.491, 10.3, 22.911], [8.414, 8.652, 18.836], [8.05, 10.298, 22.862], [8.092, 8.548, 20.904], [5.566, 1.546, 21.093], [8.8, 1.165, 14.533], [2.8, 10.296, 22.859], [9.46, 10.318, 18.29], [1.075, 3.721, 14.445], [2.844, 1.551, 20.904], [4.109, 3.044, 18.873], [2.842, 8.55, 20.899], [9.526, 3.446, 18.832], [5.242, 10.295, 22.909], [5.24, 6.793, 22.911], [7.621, 5.37, 17.193], [5.961, 6.769, 17.473], [1.43, 10.301, 21.386], [2.805, 1.5, 18.781], [8.093, 5.047, 20.906], [10.491, 6.797, 22.912], [4.115, 10.41, 18.897], [8.048, 6.801, 22.862], [10.203, 7.984, 12.562], [6.684, 3.295, 21.386], [8.568, 1.742, 18.833], [1.434, 3.301, 21.388], [4.545, 8.206, 17.812], [7.095, 6.811, 19.279], [8.095, 1.55, 20.905], [7.011, 10.373, 19.193], [8.052, 3.298, 22.863], [2.691, 4.792, 18.56], [4.093, 8.544, 22.484], [9.343, 8.548, 22.49], [8.67, 5.235, 18.872], [6.68, 6.795, 21.387], [9.346, 5.047, 22.49], [2.799, 6.8, 22.855], [4.098, 1.544, 22.487], [1.961, 6.794, 19.309], [2.005, 2.37, 15.622], [6.681, 10.296, 21.386], [0.314, 8.55, 21.1], [5.995, 4.012, 15.792], [6.976, 3.205, 19.193], [2.194, 8.411, 11.59], [4.379, 7.965, 12.98], [9.347, 1.55, 22.491], [2.804, 8.72, 18.82], [0.316, 1.554, 21.1], [2.844, 5.045, 20.902], [1.428, 6.799, 21.383], [1.397, 8.377, 17.449], [6.268, 1.753, 14.319], [0.314, 5.049, 21.098], [8.105, 7.272, 14.125], [0.855, 6.956, 18.036], [3.86, 1.351, 13.184], [2.203, 0.806, 16.931], [1.34, 5.682, 17.264], [5.239, 1.066, 15.388], [3.771, 1.906, 14.693], [10.147, 4.386, 14.02], [1.84, 5.548, 15.155], [6.089, 2.678, 10.95], [2.802, 3.752, 16.659], [0.353, 10.03, 16.642], [7.989, 2.007, 16.937], [6.252, 8.555, 14.21], [5.286, 1.506, 16.974], [6.056, 6.75, 15.498], [4.008, 5.339, 14.306], [5.437, 9.978, 15.573]]}, "structure_after_r2SCAN": {"cell_angstrom": [10.5, 10.5, 28.0], "elements": "O O O O O Si Si Si Si O Si Si O O O O O O O O Si Si O O Si Si O O O O Si O O Si Si O O Si O O Si Si Si Si O Si O O O O O O Si Si O O O Si O O O O O Si O O O O O Si O O Hf O Hf Hf Hf Hf O O O O O O O O O O O Hf O O O O O O O O O O O O O O Hf Hf Hf O O O O O Hf Hf Hf O O O O O Hf Hf Hf Hf Hf Hf O Hf O Hf Hf O O O O O Hf Hf O O Hf O O O O Be Be O O Be O Be Tm Tm O Tm O Tm O O O O", "tags": "011010011110010011100101011000111100001111111011100001110000000000111001221111211121211221222121121212211212212121211212122122221122111121222112111111111111111111", "positions_angstrom": [[1.5, 6.109, 8.419], [10.506, 2.411, 11.023], [0.545, 10.286, 11.294], [9.453, 1.032, 5.092], [10.418, 6.089, 14.56], [4.208, 8.184, 6.097], [9.647, 2.476, 5.887], [5.072, 5.557, 10.228], [0.76, 8.675, 11.348], [4.408, 9.765, 10.83], [7.936, 5.06, 9.253], [3.072, 6.487, 8.285], [7.533, 4.379, 7.788], [8.104, 2.218, 12.234], [8.498, 3.562, 5.473], [2.8, 2.696, 7.411], [1.868, 1.326, 9.54], [9.794, 4.35, 12.576], [3.581, 10.574, 13.133], [9.347, 2.106, 7.45], [7.524, 4.675, 6.202], [9.253, 3.257, 11.591], [7.769, 8.031, 7.53], [4.859, 2.588, 12.457], [6.704, 9.218, 7.56], [0.076, 6.821, 8.781], [4.809, 5.745, 11.853], [3.265, 4.152, 5.327], [8.193, 6.123, 5.817], [9.105, 8.671, 5.29], [3.944, 6.481, 13.021], [7.395, 10.218, 13.105], [9.536, 0.627, 9.506], [9.396, 2.327, 15.65], [9.963, 10.041, 5.603], [0.976, 9.902, 5.084], [5.645, 8.907, 6.375], [2.952, 1.328, 8.276], [6.428, 0.842, 10.218], [2.389, 6.607, 13.262], [10.043, 7.658, 14.085], [3.671, 9.309, 12.165], [0.424, 1.035, 10.277], [7.778, 1.196, 13.515], [7.029, 4.792, 13.369], [2.338, 2.895, 5.854], [0.396, 1.852, 16.09], [3.901, 6.559, 9.683], [6.669, 5.927, 9.834], [3.351, 7.867, 7.45], [0.69, 3.065, 5.722], [9.98, 10.101, 7.225], [4.397, 5.188, 5.965], [5.3, 10.39, 9.664], [5.9, 9.088, 8.936], [4.983, 4.016, 9.861], [5.934, 4.643, 5.762], [2.359, 10.478, 5.699], [3.961, 5.355, 7.533], [3.424, 9.337, 5.277], [2.252, 0.192, 7.331], [2.692, 1.472, 5.104], [4.458, 0.77, 8.539], [8.807, 7.499, 6.424], [10.143, 7.243, 7.287], [4.354, 6.725, 5.35], [0.353, 7.948, 9.927], [9.352, 5.846, 9.261], [8.224, 3.818, 10.349], [9.003, 0.622, 8.007], [7.481, 0.161, 7.577], [10.639, 8.733, 15.131], [4.685, 5.232, 22.499], [5.835, 3.481, 22.924], [5.471, 3.831, 14.017], [6.194, 3.564, 17.678], [7.947, 5.518, 14.963], [6.138, 10.24, 17.626], [11.085, 3.491, 22.928], [2.149, 10.514, 19.357], [5.156, 5.504, 17.993], [2.165, 3.392, 19.286], [3.393, 3.489, 22.875], [9.303, 3.853, 15.115], [6.155, 5.232, 21.11], [10.228, 7.17, 18.606], [7.657, 8.752, 17.314], [6.154, 8.734, 21.108], [11.081, 10.49, 22.923], [8.916, 8.827, 18.833], [8.639, 10.488, 22.873], [8.681, 8.738, 20.916], [6.156, 1.736, 21.105], [9.088, 1.245, 14.478], [3.39, 10.486, 22.87], [9.978, 10.472, 18.271], [1.391, 3.852, 14.433], [3.434, 1.741, 20.915], [4.617, 3.249, 18.829], [3.432, 8.74, 20.911], [10.048, 3.611, 18.763], [5.832, 10.485, 22.92], [5.83, 6.983, 22.923], [8.059, 5.482, 17.201], [6.445, 6.951, 17.5], [2.02, 10.491, 21.397], [3.328, 1.69, 18.772], [8.683, 5.237, 20.918], [11.081, 6.987, 22.924], [4.631, 10.603, 18.898], [8.638, 6.991, 22.874], [10.401, 8.021, 12.54], [7.273, 3.485, 21.398], [9.092, 1.905, 18.822], [2.023, 3.491, 21.4], [5.055, 8.395, 17.844], [7.629, 6.986, 19.288], [8.685, 1.74, 20.917], [7.545, 10.555, 19.211], [8.642, 3.488, 22.875], [3.189, 4.975, 18.542], [4.682, 8.734, 22.496], [9.933, 8.738, 22.501], [9.178, 5.392, 18.851], [7.269, 6.984, 21.399], [9.936, 5.237, 22.502], [3.388, 6.99, 22.866], [4.688, 1.734, 22.499], [2.487, 6.985, 19.32], [2.367, 2.538, 15.623], [7.271, 10.486, 21.398], [0.904, 8.74, 21.111], [6.377, 4.18, 15.775], [7.522, 3.394, 19.21], [2.345, 8.58, 11.639], [4.571, 8.091, 13.001], [9.936, 1.74, 22.502], [3.323, 8.907, 18.831], [0.906, 1.743, 21.112], [3.434, 5.234, 20.913], [2.018, 6.988, 21.395], [1.914, 8.552, 17.458], [6.589, 1.923, 14.364], [0.904, 5.239, 21.109], [8.405, 7.469, 14.165], [1.344, 7.154, 18.081], [4.182, 1.462, 13.269], [2.613, 1.016, 16.965], [1.751, 5.866, 17.314], [5.596, 1.238, 15.438], [4.13, 2.038, 14.759], [10.443, 4.45, 13.976], [2.106, 5.69, 15.186], [6.24, 2.719, 10.878], [3.144, 3.936, 16.647], [0.83, 10.145, 16.59], [8.413, 2.13, 16.948], [6.516, 8.676, 14.204], [5.742, 1.691, 17.001], [6.436, 6.891, 15.543], [4.288, 5.497, 14.32], [5.812, 10.14, 15.602]]}, "notes_on_the_results": {"known_limit": "Where our DFT code holds a lanthanide's 4f shell in the core, it uses pslibrary's PAW files with an added f projector. That projector was set by agreement with VASP, so a repeat in VASP isn't wholly independent. "}, "run_times": ["melt and quench of 2 cells with the learned potential PET-MAD, 64 runs (162 atoms): 2,083 to 5,245 s each on 4 vCPUs (AMD EPYC, Intel Xeon).", "r²SCAN relaxation in our DFT code, 128 runs (162 atoms): 116 to 1,040 s each on 16 vCPUs (AMD EPYC, Intel Xeon).", "HSE06 single point in our DFT code, 4 runs (162 atoms): 441 to 1,067 s each on 16 vCPUs (AMD EPYC, Intel Xeon)."]}